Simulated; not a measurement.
{"formula": "Sr2ZnMoO6", "space_group": "P2_1/c", "property": "Bader charges", "method": {"name": "r²SCAN, with Bader's analysis of the density", "program": "our DFT code", "known_error": "In our tests on over 100 crystals, our DFT code's and VASP's mean charges of an element differed by 0.01 e in the median, and by about 0.3 e at most, in perchlorates, where our DFT code's match a calculation with all the electrons."}, "notes": ["A Bader charge is not an oxidation state: in a salt it's usually smaller, and in an alloy it also counts how the atoms share the space.", "Our own script averages the atoms' charges, and gives any maximum of the density on a bond between two like atoms of a non-metal or metalloid to those atoms.", "The remaining notes are on the crystal's structure and ground state.", "The gap in r²SCAN is typically 20 to 30% too narrow, by our tests."], "structure": {"cell": {"a": 5.616, "b": 5.594, "c": 9.694, "beta": 125.34}, "sites": [["Sr", "4e", 0.2524, 0.0174, 0.7495], ["Zn", "2a", 0, 0, 0], ["Mo", "2d", 0.5, 0, 0.5], ["O", "4e", 0.2082, 0.0061, 0.2608], ["O", "4e", 0.2661, 0.7172, 0.027], ["O", "4e", 0.3119, 0.2371, 0.0274]], "relaxed_in": "r²SCAN", "starting_structure": "a calculated one from the Alexandria database"}, "values": {"mean_charges_e": {"Sr": 1.64, "Zn": 1.4, "Mo": 2.85, "O": -1.26}, "mean_basin_volumes_Å3": {"Sr": 15.7, "Zn": 8.4, "Mo": 8.2, "O": 12.7}}, "ground_state": {"method": "r²SCAN", "program": "our DFT code", "energy_above_hull_meV_per_atom": 2, "magnetic_order": "none"}, "run_times": {"this_property": ["Our DFT code, r²SCAN single point with Bader charges (20 atoms, 150 k-points): 15 s on 16 vCPUs (AMD EPYC)."]}}